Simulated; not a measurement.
{"material": "amorphous SiO₂/largely crystalline HfO₂ with an oxide layer of 50% Tl and 50% Y", "family": "dipole layers between amorphous silica and largely crystalline hafnia", "design": {"dopant": "Y", "codopant": "Tl", "share": 50}, "added_cations_1e14_per_cm2": {"Tl": 3.63, "Y": 3.63}, "method": "Learned potentials made this structure. NEP89 quenched the two films, and PET-MAD relaxed them, and then, with every mass set to 25 u, melted the middle of the stack at 5000 K, held it at 3200 K for 4.5 ps, cooled it to 1400 K in 9 ps and then to 100 K, and relaxed it. r²SCAN at 500 eV (PAW, Γ point, dipole correction) then relaxed it for up to 12 steps, towards 0.12 eV/Å. Atoms tagged 0 stayed where the potentials put them, and those tagged 2 moved as one body. The undoped stacks' and crystalline oxides' values were calculated beforehand in the DFT code, with the same PAW files. A threshold shift is the vacuum step of a blank, which is the same stack with a layer of HfO₂, less this stack's.", "check_against_measurements": "This method missed its check: for six elements, differences between mean shifts were 0.32 V off, where 0.25 was allowed and predicting no change gives 0.44. That supports a large change's direction, and not its size. The other quantities are unchecked. No measured shift was compared for Tl. Measured with Y alone, in other stacks: −0.14 V for 0.1 nm of its oxide, and −0.22 V for 0.7 nm (Zheng et al., IEEE Transactions on Electron Devices, 2022).", "limits": "There is no silicon channel, gate metal or fixed charge, and the layer was put at the interface by hand. The potentials have no explicit long-range electrostatics. PET-MAD's energies favour large dipoles more than r²SCAN's do, so it probably exaggerates differences between layers. The slab's free faces can set its gap. The melt's height is fixed by an assumed volume for each oxide, which the added thickness mostly repeats.", "note": "This is one small glass. Its step scatters from glass to glass by 0.6 to 1.2 V, depending on the layer, so only the mean of many is a prediction. A state's shares are as the DFT code divides it among the atoms, and another division would give other shares.", "zero_of_the_shifts": "The blank only adds HfO₂ to HfO₂, which should shift nothing, yet its vacuum step lies 0.26 ± 0.05 V from that of the stack with no layer, for an unknown cause. So the zero of these shifts is unsure by about that much, and those from the blank were mostly more negative than the measured ones.", "threshold_shift_of_all_cells_V": {"mean": -0.823, "standard_error": 0.08, "cells": 124, "mean_from_the_stack_with_no_layer": -0.56}, "r2SCAN": {"vacuum_step_hafnia_less_silica_eV": -0.383, "slab_gap_eV": 3.934, "highest_filled_state_shares": {"O": 0.67, "Si": 0.0, "Hf": 0.04, "Y": 0.0, "Tl": 0.29}, "lowest_empty_state_shares": {"O": 0.38, "Si": 0.02, "Hf": 0.03, "Y": 0.05, "Tl": 0.52}, "threshold_shift_V": -1.262, "largest_force_left_eV_per_angstrom": 0.077, "dopants": {"Tl": {"effective_coordination_number": 2.78, "oxygen_bond_angstrom": 2.521, "share_of_its_oxygens_on_Si": 0.2, "share_of_its_oxygens_on_Hf": 0.8}, "Y": {"effective_coordination_number": 5.51, "oxygen_bond_angstrom": 2.275, "share_of_its_oxygens_on_Si": 0.11, "share_of_its_oxygens_on_Hf": 0.89}}, "Si_O_Si_bridges": 46, "oxygens_on_one_Si": 4, "O_O_bonds": 0}, "structure_from_the_learned_potentials": {"cell_angstrom": [10.5, 10.5, 29.0], "elements": "O Si Si O O Si Si O O Si O O Si O O O O O Si O O O O O O O O O Si O O Si O O O Si Si O O O Si O O O Si O O Si O O Si Si Si O Si O O O O Si O O Si Si Si O Si Si O O O O O O Hf O Hf Hf O O O O Hf Hf O Hf O O O O O O Hf Hf O O Hf Hf O O Hf O O Hf Hf O O O O Hf Hf O O Hf O O Hf O O O O O Hf O O Hf O Hf O Hf O O O O Hf O O O Hf O O O O Hf O Y O O Tl Tl Y Y O Y O O Tl O Tl O", "tags": "0111010000010110100011110101010100000000111101111010001110010101110110011122112221212211122212112211221222211112112111221212121112222212112211211111111111111111", "positions_angstrom": [[0.079, 10.281, 7.544], [4.737, 3.155, 13.828], [6.82, 5.704, 9.939], [0.977, 3.609, 9.686], [1.404, 2.57, 7.34], [6.453, 3.623, 8.837], [5.028, 10.358, 6.908], [2.867, 2.865, 5.23], [10.083, 4.404, 7.564], [9.795, 4.608, 5.952], [2.537, 8.238, 8.312], [3.748, 4.424, 13.758], [1.362, 2.436, 5.719], [8.95, 8.374, 11.492], [4.622, 0.505, 10.883], [9.0, 10.304, 5.385], [7.769, 6.947, 9.707], [5.268, 10.115, 8.487], [1.043, 3.939, 8.14], [8.203, 4.44, 5.601], [8.66, 9.151, 8.95], [5.758, 6.145, 11.097], [0.764, 2.168, 11.814], [0.65, 8.874, 10.043], [4.459, 1.349, 6.605], [0.168, 10.192, 12.197], [0.972, 0.906, 5.328], [4.402, 8.313, 10.261], [0.024, 10.211, 5.906], [1.463, 4.744, 11.943], [4.045, 9.175, 6.375], [4.644, 2.156, 10.96], [6.815, 3.069, 7.384], [0.403, 8.743, 5.385], [2.076, 5.134, 7.745], [9.358, 0.05, 8.596], [3.682, 5.298, 7.967], [0.218, 3.483, 5.192], [10.279, 6.094, 5.502], [7.656, 1.917, 5.265], [4.29, 6.738, 10.666], [2.486, 3.592, 16.552], [7.522, 4.196, 10.04], [3.146, 2.784, 10.94], [0.621, 7.326, 6.125], [3.748, 5.673, 9.562], [5.334, 2.737, 12.313], [5.209, 9.714, 10.049], [6.677, 9.336, 10.623], [2.228, 7.192, 5.915], [0.031, 8.723, 11.553], [4.264, 2.882, 6.076], [7.805, 0.562, 6.13], [8.265, 0.832, 7.675], [10.03, 1.103, 11.567], [5.464, 2.632, 9.633], [6.02, 5.203, 8.597], [6.435, 10.212, 6.126], [4.238, 3.925, 7.333], [1.633, 6.311, 11.528], [4.31, 6.599, 7.214], [1.221, 6.456, 9.964], [3.308, 7.849, 6.924], [1.628, 3.321, 11.121], [1.14, 7.753, 8.974], [9.77, 0.864, 9.941], [7.058, 3.302, 5.813], [7.974, 8.471, 10.216], [3.18, 6.705, 11.836], [5.545, 3.432, 5.196], [0.199, 7.421, 7.71], [8.759, 1.613, 12.35], [6.894, 3.682, 19.875], [4.382, 3.763, 20.162], [4.176, 3.737, 22.282], [0.294, 3.74, 23.757], [5.612, 9.002, 19.682], [2.178, 4.689, 15.002], [5.591, 5.492, 21.8], [3.062, 5.487, 21.994], [2.736, 0.236, 23.805], [5.155, 7.068, 15.885], [6.84, 1.986, 23.383], [0.584, 5.339, 19.682], [8.313, 5.487, 21.995], [6.84, 8.986, 23.383], [9.594, 1.929, 18.098], [4.71, 8.937, 17.805], [4.753, 5.201, 17.895], [7.985, 7.236, 23.807], [5.545, 3.74, 23.755], [5.589, 1.99, 21.797], [3.262, 3.808, 18.381], [1.591, 8.985, 23.384], [7.125, 8.82, 18.209], [2.292, 5.655, 18.793], [1.59, 5.486, 23.385], [4.177, 7.237, 22.284], [0.744, 7.45, 12.321], [9.638, 3.786, 20.078], [1.59, 1.986, 23.383], [0.295, 0.24, 23.756], [5.988, 3.487, 14.857], [9.428, 3.737, 22.283], [9.427, 7.239, 22.283], [0.294, 7.242, 23.759], [0.34, 1.991, 21.799], [7.465, 0.052, 16.385], [9.591, 0.243, 20.185], [8.421, 7.277, 18.573], [5.821, 5.514, 19.73], [3.063, 8.986, 21.995], [8.435, 4.188, 16.335], [8.334, 3.674, 18.358], [7.986, 0.236, 23.805], [4.435, 2.103, 17.996], [8.261, 0.222, 18.21], [4.478, 0.205, 20.189], [2.735, 7.234, 23.807], [3.062, 1.989, 21.994], [7.048, 7.219, 20.054], [8.312, 8.988, 21.995], [6.197, 8.716, 16.343], [2.736, 3.736, 23.808], [1.85, 8.36, 18.472], [9.426, 0.238, 22.282], [1.788, 6.379, 15.887], [5.686, 1.952, 19.637], [5.209, 10.01, 15.266], [4.176, 0.238, 22.282], [5.544, 0.241, 23.756], [0.341, 5.492, 21.8], [8.312, 1.988, 21.993], [5.544, 7.24, 23.758], [0.519, 9.134, 19.61], [0.341, 8.99, 21.799], [1.539, 0.408, 19.314], [9.892, 5.61, 18.088], [6.841, 5.486, 23.384], [5.591, 8.99, 21.8], [4.482, 7.221, 20.057], [6.907, 0.289, 19.68], [7.986, 3.736, 23.807], [0.324, 1.877, 19.715], [9.601, 9.067, 18.173], [3.331, 7.122, 17.527], [4.072, 1.854, 14.492], [0.295, 4.385, 14.619], [8.172, 3.822, 12.689], [3.417, 10.118, 13.699], [9.871, 5.859, 15.933], [5.695, 1.495, 16.1], [9.95, 7.211, 20.095], [6.396, 5.336, 16.197], [7.99, 7.138, 16.297], [7.283, 5.522, 18.252], [2.648, 0.08, 17.209], [1.598, 3.413, 19.491], [9.854, 2.098, 15.19], [7.036, 2.146, 17.907]]}, "structure_after_r2SCAN": {"cell_angstrom": [10.5, 10.5, 29.0], "elements": "O Si Si O O Si Si O O Si O O Si O O O O O Si O O O O O O O O O Si O O Si O O O Si Si O O O Si O O O Si O O Si O O Si Si Si O Si O O O O Si O O Si Si Si O Si Si O O O O O O Hf O Hf Hf O O O O Hf Hf O Hf O O O O O O Hf Hf O O Hf Hf O O Hf O O Hf Hf O O O O Hf Hf O O Hf O O Hf O O O O O Hf O O Hf O Hf O Hf O O O O Hf O O O Hf O O O O Hf O Y O O Tl Tl Y Y O Y O O Tl O Tl O", "tags": "0111010000010110100011110101010100000000111101111010001110010101110110011122112221212211122212112211221222211112112111221212121112222212112211211111111111111111", "positions_angstrom": [[0.079, 10.281, 7.544], [4.696, 2.516, 13.791], [6.858, 5.65, 9.966], [0.967, 3.601, 9.681], [1.404, 2.57, 7.34], [6.458, 3.589, 8.855], [5.028, 10.358, 6.908], [2.867, 2.865, 5.23], [10.083, 4.404, 7.564], [9.795, 4.608, 5.952], [2.537, 8.238, 8.312], [3.631, 3.724, 13.787], [1.362, 2.436, 5.719], [8.961, 8.382, 11.486], [4.527, 0.391, 10.814], [9.0, 10.304, 5.385], [7.808, 6.898, 9.734], [5.268, 10.115, 8.487], [1.043, 3.939, 8.14], [8.203, 4.44, 5.601], [8.655, 9.142, 8.938], [5.783, 6.088, 11.114], [0.788, 2.111, 11.782], [0.651, 8.83, 10.039], [4.459, 1.349, 6.605], [0.233, 10.134, 12.196], [0.972, 0.906, 5.328], [4.416, 8.216, 10.21], [0.024, 10.211, 5.906], [1.484, 4.682, 11.945], [4.045, 9.175, 6.375], [4.619, 2.03, 10.889], [6.815, 3.069, 7.384], [0.403, 8.743, 5.385], [2.076, 5.134, 7.745], [9.358, 0.05, 8.596], [3.682, 5.298, 7.967], [0.218, 3.483, 5.192], [10.279, 6.094, 5.502], [7.656, 1.917, 5.265], [4.316, 6.659, 10.672], [2.312, 2.722, 16.46], [7.531, 4.132, 10.058], [3.155, 2.732, 10.856], [0.621, 7.326, 6.125], [3.767, 5.607, 9.564], [5.355, 2.446, 12.263], [5.193, 9.634, 10.023], [6.664, 9.275, 10.602], [2.228, 7.192, 5.915], [0.053, 8.672, 11.555], [4.264, 2.882, 6.076], [7.805, 0.562, 6.13], [8.265, 0.832, 7.675], [10.074, 1.033, 11.574], [5.469, 2.556, 9.597], [6.045, 5.179, 8.617], [6.435, 10.212, 6.126], [4.238, 3.925, 7.333], [1.654, 6.249, 11.532], [4.31, 6.599, 7.214], [1.267, 6.42, 9.959], [3.308, 7.849, 6.924], [1.645, 3.269, 11.097], [1.152, 7.72, 8.978], [9.783, 0.83, 9.947], [7.058, 3.302, 5.813], [7.986, 8.442, 10.207], [3.208, 6.623, 11.843], [5.545, 3.432, 5.196], [0.199, 7.421, 7.71], [8.782, 1.457, 12.373], [6.729, 2.754, 19.847], [4.199, 2.82, 20.099], [4.006, 2.798, 22.24], [0.124, 2.801, 23.715], [5.447, 8.096, 19.653], [1.996, 3.877, 14.96], [5.421, 4.553, 21.758], [2.892, 4.548, 21.952], [2.566, -0.703, 23.763], [4.993, 6.23, 15.883], [6.669, 1.047, 23.341], [0.421, 4.399, 19.644], [8.143, 4.548, 21.953], [6.67, 8.046, 23.341], [9.435, 0.999, 18.054], [4.522, 8.097, 17.789], [4.598, 4.291, 17.85], [7.815, 6.296, 23.765], [5.375, 2.801, 23.713], [5.419, 1.051, 21.755], [3.097, 2.894, 18.304], [1.421, 8.046, 23.342], [6.953, 7.912, 18.184], [2.136, 4.721, 18.772], [1.42, 4.547, 23.343], [4.007, 6.298, 22.242], [0.743, 7.379, 12.3], [9.476, 2.851, 20.042], [1.42, 1.047, 23.341], [0.124, -0.699, 23.714], [5.905, 2.761, 14.867], [9.258, 2.798, 22.241], [9.256, 6.3, 22.241], [0.124, 6.302, 23.717], [0.17, 1.052, 21.757], [7.304, -0.84, 16.345], [9.403, -0.685, 20.133], [8.254, 6.366, 18.559], [5.654, 4.589, 19.694], [2.893, 8.047, 21.953], [8.313, 3.274, 16.313], [8.172, 2.747, 18.341], [7.816, -0.703, 23.763], [4.272, 1.188, 17.904], [8.1, -0.694, 18.189], [4.308, -0.712, 20.142], [2.565, 6.295, 23.765], [2.892, 1.05, 21.952], [6.885, 6.296, 20.029], [8.142, 8.049, 21.953], [5.988, 7.892, 16.332], [2.566, 2.797, 23.766], [1.683, 7.431, 18.475], [9.256, -0.701, 22.24], [1.614, 5.52, 15.898], [5.501, 1.031, 19.587], [4.982, 9.208, 15.282], [4.005, -0.701, 22.24], [5.374, -0.698, 23.714], [0.171, 4.552, 21.758], [8.142, 1.049, 21.951], [5.374, 6.301, 23.716], [0.34, 8.206, 19.583], [0.171, 8.051, 21.757], [1.369, -0.53, 19.302], [9.735, 4.693, 18.069], [6.671, 4.547, 23.342], [5.421, 8.051, 21.758], [4.316, 6.292, 19.984], [6.736, -0.623, 19.648], [7.816, 2.797, 23.765], [0.162, 0.941, 19.678], [9.433, 8.142, 18.135], [3.183, 6.227, 17.562], [4.114, 1.103, 14.257], [0.118, 3.591, 14.515], [8.132, 3.562, 12.911], [3.262, 9.42, 13.667], [9.699, 4.991, 15.932], [5.584, 0.673, 16.028], [9.777, 6.281, 20.063], [6.256, 4.527, 16.202], [7.846, 6.241, 16.297], [7.136, 4.598, 18.242], [2.479, -0.852, 17.181], [1.414, 2.471, 19.362], [9.678, 1.262, 15.207], [6.876, 1.228, 17.877]]}, "run_times": ["melt and quench of 2 cells with the learned potential PET-MAD, 64 runs (160 atoms): 2,143 to 5,660 s each on 4 vCPUs (AMD EPYC, Intel Xeon).", "r²SCAN relaxation, 124 runs (160 atoms): 97 to 1,588 s each on 16 vCPUs (AMD EPYC, Intel Xeon).", "HSE06 single point, 4 runs (160 atoms): 531 to 1,010 s each on 16 vCPUs (AMD EPYC, Intel Xeon)."]}